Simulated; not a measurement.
{"material": "amorphous SiO₂/largely crystalline HfO₂ with an oxide layer of 75% Nd and 25% Dy", "family": "dipole layers between amorphous silica and largely crystalline hafnia", "design": {"dopant": "Dy", "codopant": "Nd", "share": 75}, "added_cations_1e14_per_cm2": {"Dy": 1.81, "Nd": 5.44}, "method": "Learned potentials made this structure. NEP89 quenched the two films, and PET-MAD relaxed them, and then, with every mass set to 25 u, melted the middle of the stack at 5000 K, held it at 3200 K for 4.5 ps, cooled it to 1400 K in 9 ps and then to 100 K, and relaxed it. r²SCAN in our DFT code at 500 eV (PAW, Γ point, dipole correction) then relaxed it for up to 12 steps, towards 0.12 eV/Å. Atoms tagged 0 stayed where the potentials put them, and those tagged 2 moved as one body. The undoped stacks' and crystalline oxides' values were calculated beforehand in our DFT code, with the same PAW files. A threshold shift is the vacuum step of a blank, which is the same stack with a layer of HfO₂, less this stack's. The learned potential is poor for open 4f shells, so it melted Y in place of Dy, and only the DFT relaxation tells the two apart. There Dy is trivalent, with its 4f electrons held in the core, so their levels are left out of the gap. The learned potential is poor for open 4f shells, so it melted La in place of Nd, and only the DFT relaxation tells the two apart. There Nd is trivalent, with its 4f electrons held in the core, so their levels are left out of the gap.", "check_against_measurements": "This method missed its check: for six elements, differences between mean shifts were 0.32 V off, where 0.25 was allowed and predicting no change gives 0.44. That supports a large change's direction, and not its size. The other quantities are unchecked. Measured with Dy alone, in other stacks: about −0.25 V from a 1 nm cap, of which an unknown share reached the interface (Van Elshocht et al., Journal of Vacuum Science and Technology B 27, 209, 2009). No measured shift was compared for Nd.", "limits": "There is no silicon channel, gate metal or fixed charge, and the layer was put at the interface by hand. The potentials have no explicit long-range electrostatics. PET-MAD's energies favour large dipoles more than r²SCAN's do, so it probably exaggerates differences between layers. The slab's free faces can set its gap. The melt's height is fixed by an assumed volume for each oxide, which the added thickness mostly repeats.", "note": "This is one small glass. Its step scatters from glass to glass by 0.6 to 1.2 V, depending on the layer, so only the mean of many is a prediction. A state's shares are as our DFT code divides it among the atoms, and another division would give other shares.", "caution": "Some of these results are doubtful; see the notes after them.", "zero_of_the_shifts": "The blank only adds HfO₂ to HfO₂, which should shift nothing, yet its vacuum step lies 0.26 ± 0.05 V from that of the stack with no layer, for an unknown cause. So the zero of these shifts is unsure by about that much, and those from the blank were mostly more negative than the measured ones.", "threshold_shift_of_all_cells_V": {"mean": -0.584, "standard_error": 0.072, "cells": 128, "mean_from_the_stack_with_no_layer": -0.319}, "r2SCAN": {"vacuum_step_hafnia_less_silica_eV": -0.874, "slab_gap_eV": 4.091, "highest_filled_state_shares": {"O": 0.95, "Si": 0.03, "Hf": 0.0, "Dy": 0.0, "Nd": 0.02}, "lowest_empty_state_shares": {"O": 0.58, "Si": 0.02, "Hf": 0.13, "Dy": 0.05, "Nd": 0.21}, "threshold_shift_V": -0.521, "largest_force_left_eV_per_angstrom": 0.078, "dopants": {"Dy": {"effective_coordination_number": 5.79, "oxygen_bond_angstrom": 2.3, "share_of_its_oxygens_on_Si": 0.27, "share_of_its_oxygens_on_Hf": 0.64}, "Nd": {"effective_coordination_number": 5.02, "oxygen_bond_angstrom": 2.376, "share_of_its_oxygens_on_Si": 0.52, "share_of_its_oxygens_on_Hf": 0.48}}, "Si_O_Si_bridges": 43, "oxygens_on_one_Si": 11, "O_O_bonds": 0}, "structure_from_the_learned_potentials": {"cell_angstrom": [10.5, 10.5, 29.0], "elements": "O O Si O Si O O O O O Si Si O O O O O O O Si O O Si O O O O O Si O O O O Si O Si O Si O O Si O O O Si O O O Si O Si Si Si Si Si O O O O O O O O O Si Si Si Si O Si O Si O O O Hf O O O O O O O Hf Hf O O O O O Hf Hf O O O O O O Hf Hf O O Hf O Hf O O Hf Hf O Hf Hf O O Hf O Hf O O Hf O O O O O O Hf O Hf O O Hf O O O Hf O Hf Hf O O Hf Hf O O O O Dy O O O O Nd O Nd O Nd O O O Nd Dy Nd Nd", "tags": "11101100100001111100010011001010101110101001101101000000001100000111111121221212111222211121221111211111122112211222122221212222112211121122211211111111111111111111", "positions_angstrom": [[2.76, 3.111, 11.7], [10.388, 4.741, 9.468], [2.336, 0.466, 9.291], [2.556, 7.418, 8.536], [1.736, 1.814, 11.791], [8.515, 8.933, 15.925], [2.048, 0.667, 7.709], [3.734, 3.728, 5.775], [1.613, 9.548, 9.703], [0.396, 8.59, 7.491], [4.088, 7.032, 8.185], [5.14, 9.681, 6.656], [4.251, 5.845, 7.098], [5.21, 0.474, 12.083], [10.141, 6.59, 12.356], [0.583, 9.62, 16.185], [0.431, 7.404, 10.027], [1.248, 5.271, 11.452], [7.866, 5.01, 7.386], [4.957, 4.532, 6.46], [5.914, 10.472, 7.858], [8.277, 10.473, 9.059], [1.022, 4.642, 8.349], [4.654, 8.32, 7.395], [8.879, 1.939, 10.701], [6.132, 9.362, 10.066], [7.579, 8.41, 7.687], [7.849, 2.363, 8.125], [10.044, 8.384, 15.878], [9.134, 9.117, 5.614], [2.311, 0.473, 12.516], [1.551, 3.405, 7.437], [6.98, 4.34, 9.751], [1.189, 8.236, 8.839], [4.141, 7.808, 12.112], [10.362, 5.947, 10.724], [0.223, 7.086, 16.646], [7.139, 3.821, 8.205], [3.916, 5.318, 11.505], [9.204, 5.132, 5.243], [2.57, 4.562, 10.92], [6.347, 9.361, 5.581], [3.873, 10.435, 5.983], [2.451, 4.7, 9.293], [10.433, 6.215, 13.914], [7.524, 7.031, 5.5], [6.315, 6.31, 11.542], [1.532, 1.533, 10.176], [2.306, 0.413, 6.125], [3.9, 0.385, 9.724], [7.704, 5.474, 5.838], [7.001, 9.549, 8.681], [0.225, 5.644, 5.631], [2.143, 3.384, 5.895], [7.676, 8.526, 6.061], [5.615, 3.677, 7.676], [6.231, 4.824, 5.431], [2.024, 1.841, 5.392], [4.855, 6.822, 9.551], [0.311, 2.263, 12.449], [0.423, 7.21, 5.175], [0.58, 5.734, 7.224], [1.295, 9.807, 5.459], [1.266, 4.502, 5.066], [0.193, 8.676, 5.899], [4.802, 6.688, 11.153], [7.509, 5.318, 10.981], [7.91, 1.486, 9.515], [8.736, 6.19, 10.466], [9.366, 1.472, 12.23], [6.366, 1.509, 10.12], [5.342, 0.266, 10.498], [9.182, 6.9, 22.099], [4.01, 8.232, 19.894], [7.433, 9.653, 23.873], [5.686, 8.364, 23.493], [2.113, 5.477, 18.244], [2.187, 4.38, 21.91], [2.128, 8.064, 18.274], [3.937, 1.97, 23.932], [0.406, 5.514, 20.276], [9.21, 5.427, 18.25], [7.319, 8.293, 20.1], [9.189, 3.122, 23.497], [0.434, 0.536, 22.399], [5.691, 4.372, 21.913], [0.438, 1.97, 23.926], [5.806, 8.136, 18.058], [0.453, 8.324, 20.136], [5.746, 4.133, 14.567], [9.184, 8.365, 23.492], [9.134, 9.439, 19.847], [3.93, 9.654, 23.867], [7.434, 7.213, 23.92], [3.808, 3.025, 19.39], [9.76, 10.393, 12.208], [3.894, 5.483, 20.228], [3.953, 0.232, 20.299], [7.434, 5.781, 22.393], [7.409, 1.546, 18.55], [7.382, 0.334, 20.288], [0.482, 0.292, 20.141], [5.645, 9.534, 19.768], [7.238, 6.596, 16.524], [2.247, 9.522, 19.821], [3.932, 7.215, 23.919], [3.935, 4.41, 23.865], [2.194, 4.164, 19.818], [6.626, 8.392, 16.167], [0.43, 9.656, 23.864], [3.933, 5.783, 22.393], [7.442, 6.789, 18.717], [7.469, 5.484, 20.245], [7.439, 1.968, 23.934], [3.935, 0.536, 22.405], [0.436, 4.411, 23.861], [3.931, 6.803, 18.494], [5.688, 9.623, 21.915], [2.185, 6.903, 22.095], [5.689, 3.118, 23.5], [2.188, 1.65, 22.111], [8.866, 2.815, 17.704], [5.684, 6.897, 22.103], [8.896, 0.155, 18.252], [2.182, 9.626, 21.909], [9.187, 4.375, 21.91], [2.188, 3.122, 23.495], [5.688, 1.647, 22.118], [2.571, 9.047, 16.357], [2.066, 2.731, 16.848], [9.185, 1.651, 22.113], [7.436, 0.534, 22.406], [3.708, 7.237, 16.465], [5.832, 0.278, 18.113], [5.97, 2.917, 17.805], [2.184, 8.367, 23.489], [2.471, 0.051, 18.028], [5.605, 4.057, 19.675], [0.434, 5.785, 22.388], [7.439, 4.409, 23.868], [9.179, 9.626, 21.913], [9.201, 4.077, 19.714], [0.382, 6.92, 18.731], [0.435, 7.215, 23.915], [5.638, 5.557, 18.354], [7.426, 2.995, 19.974], [1.482, 5.748, 14.327], [4.14, 9.813, 13.57], [3.868, 10.465, 15.752], [8.188, 1.815, 13.272], [7.816, 4.352, 12.206], [10.24, 7.837, 14.337], [6.279, 2.876, 12.663], [9.514, 5.185, 14.775], [0.802, 8.915, 12.315], [5.542, 8.314, 14.566], [0.846, 4.588, 16.296], [9.121, 7.945, 18.459], [2.537, 8.507, 14.339], [0.504, 3.104, 19.442], [0.382, 1.268, 17.836], [4.012, 1.613, 17.506], [7.393, 4.357, 15.99], [3.857, 6.468, 14.246]]}, "structure_after_r2SCAN": {"cell_angstrom": [10.5, 10.5, 29.0], "elements": "O O Si O Si O O O O O Si Si O O O O O O O Si O O Si O O O O O Si O O O O Si O Si O Si O O Si O O O Si O O O Si O Si Si Si Si Si O O O O O O O O O Si Si Si Si O Si O Si O O O Hf O O O O O O O Hf Hf O O O O O Hf Hf O O O O O O Hf Hf O O Hf O Hf O O Hf Hf O Hf Hf O O Hf O Hf O O Hf O O O O O O Hf O Hf O O Hf O O O Hf O Hf Hf O O Hf Hf O O O O Dy O O O O Nd O Nd O Nd O O O Nd Dy Nd Nd", "tags": "11101100100001111100010011001010101110101001101101000000001100000111111121221212111222211121221111211111122112211222122221212222112211121122211211111111111111111111", "positions_angstrom": [[2.643, 3.161, 11.649], [10.404, 4.682, 9.49], [2.295, 0.473, 9.286], [2.556, 7.418, 8.536], [1.635, 1.856, 11.696], [8.17, 9.008, 15.629], [2.048, 0.667, 7.709], [3.734, 3.728, 5.775], [1.58, 9.553, 9.715], [0.396, 8.59, 7.491], [4.088, 7.032, 8.185], [5.14, 9.681, 6.656], [4.251, 5.845, 7.098], [5.167, 0.522, 12.033], [9.952, 6.516, 12.229], [0.236, 9.744, 15.893], [0.359, 7.436, 9.984], [1.308, 5.484, 11.387], [7.866, 5.01, 7.386], [4.957, 4.532, 6.46], [5.914, 10.472, 7.858], [8.268, 10.477, 9.076], [1.022, 4.642, 8.349], [4.654, 8.32, 7.395], [8.771, 2.005, 10.716], [6.109, 9.368, 10.055], [7.579, 8.41, 7.687], [7.849, 2.363, 8.125], [9.704, 8.497, 15.606], [9.134, 9.117, 5.614], [2.17, 0.474, 12.356], [1.551, 3.405, 7.437], [6.926, 4.33, 9.744], [1.189, 8.236, 8.839], [3.995, 7.82, 11.956], [10.301, 5.959, 10.647], [-0.096, 7.225, 16.383], [7.139, 3.821, 8.205], [3.937, 5.306, 11.491], [9.204, 5.132, 5.243], [2.555, 4.622, 10.89], [6.347, 9.361, 5.581], [3.873, 10.435, 5.983], [2.457, 4.724, 9.262], [10.14, 6.241, 13.81], [7.524, 7.031, 5.5], [6.319, 6.388, 11.503], [1.46, 1.586, 10.08], [2.306, 0.413, 6.125], [3.859, 0.385, 9.704], [7.704, 5.474, 5.838], [7.001, 9.549, 8.681], [0.225, 5.644, 5.631], [2.143, 3.384, 5.895], [7.676, 8.526, 6.061], [5.615, 3.677, 7.676], [6.231, 4.824, 5.431], [2.024, 1.841, 5.392], [4.881, 6.786, 9.518], [0.238, 2.319, 12.38], [0.423, 7.21, 5.175], [0.58, 5.734, 7.224], [1.295, 9.807, 5.459], [1.266, 4.502, 5.066], [0.193, 8.676, 5.899], [4.795, 6.695, 11.118], [7.488, 5.364, 10.924], [7.878, 1.49, 9.505], [8.682, 6.194, 10.26], [9.306, 1.506, 12.218], [6.317, 1.51, 10.057], [5.308, 0.271, 10.454], [8.834, 6.942, 21.773], [3.673, 8.287, 19.588], [7.084, 9.694, 23.547], [5.336, 8.405, 23.167], [1.759, 5.541, 17.938], [1.838, 4.422, 21.584], [1.789, 8.136, 17.993], [3.588, 2.012, 23.606], [0.064, 5.558, 19.964], [8.917, 5.474, 17.925], [6.967, 8.348, 19.785], [8.84, 3.163, 23.171], [0.085, 0.578, 22.073], [5.342, 4.413, 21.587], [0.09, 2.012, 23.6], [5.455, 8.19, 17.754], [0.104, 8.386, 19.843], [5.646, 3.825, 14.364], [8.834, 8.406, 23.166], [8.788, 9.504, 19.522], [3.581, 9.696, 23.541], [7.085, 7.254, 23.594], [3.476, 3.083, 19.064], [9.657, 10.44, 12.123], [3.535, 5.535, 19.909], [3.608, 0.291, 19.971], [7.086, 5.823, 22.067], [7.08, 1.598, 18.228], [7.036, 0.388, 19.959], [0.143, 0.357, 19.798], [5.3, 9.594, 19.442], [6.9, 6.624, 16.24], [1.908, 9.59, 19.507], [3.583, 7.256, 23.593], [3.586, 4.451, 23.539], [1.866, 4.21, 19.503], [6.299, 8.413, 15.883], [0.081, 9.697, 23.538], [3.584, 5.825, 22.067], [7.098, 6.852, 18.417], [7.139, 5.524, 19.912], [7.09, 2.01, 23.608], [3.586, 0.578, 22.079], [0.087, 4.452, 23.535], [3.594, 6.862, 18.192], [5.34, 9.664, 21.589], [1.836, 6.944, 21.769], [5.34, 3.16, 23.174], [1.838, 1.692, 21.785], [8.555, 2.886, 17.352], [5.335, 6.938, 21.777], [8.568, 0.223, 17.933], [1.833, 9.668, 21.583], [8.838, 4.417, 21.584], [1.839, 3.164, 23.169], [5.339, 1.689, 21.792], [2.206, 9.113, 16.093], [1.696, 2.757, 16.574], [8.836, 1.692, 21.787], [7.087, 0.575, 22.08], [3.334, 7.31, 16.178], [5.495, 0.351, 17.796], [5.659, 2.998, 17.52], [1.835, 8.408, 23.163], [2.125, 0.12, 17.712], [5.278, 4.102, 19.352], [0.085, 5.827, 22.062], [7.09, 4.45, 23.542], [8.83, 9.667, 21.587], [8.877, 4.129, 19.404], [0.046, 6.995, 18.447], [0.086, 7.256, 23.589], [5.291, 5.621, 18.06], [7.116, 3.036, 19.663], [1.169, 5.773, 14.264], [3.912, 9.864, 13.375], [3.554, 10.484, 15.49], [8.186, 1.846, 13.311], [7.828, 4.426, 12.151], [9.927, 7.894, 14.087], [6.34, 2.822, 12.506], [9.199, 5.235, 14.663], [0.612, 8.889, 12.168], [5.19, 8.286, 14.329], [0.453, 4.613, 16.174], [8.775, 8.001, 18.167], [2.194, 8.56, 14.029], [0.173, 3.159, 19.093], [0.065, 1.311, 17.566], [3.659, 1.689, 17.179], [7.176, 4.373, 15.808], [3.413, 6.571, 13.991]]}, "notes_on_the_results": {"known_limit": "Where our DFT code holds a lanthanide's 4f shell in the core, it uses pslibrary's PAW files with an added f projector. That projector was set by agreement with VASP, so a repeat in VASP isn't wholly independent. "}, "run_times": ["melt and quench of 2 cells with the learned potential PET-MAD, 64 runs (164 atoms): 2,217 to 6,336 s each on 4 vCPUs (AMD EPYC, Intel Xeon).", "r²SCAN relaxation in our DFT code, 128 runs (164 atoms): 153 to 1,060 s each on 16 vCPUs (AMD EPYC, Intel Xeon).", "HSE06 single point in our DFT code, 4 runs (164 atoms): 430 to 1,171 s each on 16 vCPUs (AMD EPYC, Intel Xeon)."]}